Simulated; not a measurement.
{"formula": "TiCoIn5", "space_group": "P4/mmm", "property": "magnetic ordering temperature, exchange couplings and magnons", "method": {"name": "r²SCAN linear response, with a classical Monte Carlo", "program": "The DFT code and UppASD 6.0.2"}, "notes": ["The spins are turned slightly, with all the electrons free to relax, and the energy is mapped on E = −Σ J e·e over pairs of unit vectors, so a positive J favours parallel spins.", "The Curie–Weiss temperature is much rougher than an ordering temperature, and can have the wrong sign where couplings compete.", "A coupling's neighbours are the number of such pairs that an atom of its first site has, on average.", "The remaining notes are on the crystal's structure and ground state.", "r²SCAN puts the magnetic metals Cr, Fe and Co too low in energy beside many of their compounds, so one that has been made can seem unstable, most of all where that element is among its competing phases."], "caution": "Some of these results are doubtful; see the notes after them.", "values": {"neel_temperature_K": 456, "mean_field_temperature_K": 553, "curie_weiss_temperature_K": -395, "model_keeps_the_order": true, "magnon_bandwidth_meV": 445, "fastest_magnon_speed_km_per_s": 260, "mean_spins_with_what_they_induce_μB": {"Co": 0.7}, "chief_couplings": [{"pair": "Co–Co", "distance_Å": 4.48, "neighbours": 4, "spins": "opposed", "J_meV": -23.1}, {"pair": "Co–Co", "distance_Å": 6.34, "neighbours": 4, "spins": "parallel", "J_meV": -1.7}, {"pair": "Co–Co", "distance_Å": 7.1, "neighbours": 2, "spins": "parallel", "J_meV": 2.1}, {"pair": "Co–Co", "distance_Å": 8.4, "neighbours": 8, "spins": "opposed", "J_meV": -2.1}, {"pair": "Co–Co", "distance_Å": 8.97, "neighbours": 4, "spins": "parallel", "J_meV": 2.1}, {"pair": "Co–Co", "distance_Å": 11.44, "neighbours": 8, "spins": "parallel", "J_meV": 1.1}]}, "structure": {"cell": {"a": 4.484, "c": 7.103}, "sites": [["Ti", "1a", 0, 0, 0], ["Co", "1b", 0, 0, 0.5], ["In", "1c", 0.5, 0.5, 0], ["In", "4i", 0, 0.5, 0.2939]], "relaxed_in": "r²SCAN", "starting_structure": "a calculated one from the Alexandria database"}, "ground_state": {"method": "r²SCAN", "program": "dft", "energy_above_hull_meV_per_atom": 91, "magnetic_order": "antiferromagnetic"}, "notes_on_the_results": {"notes": ["The state that began with all its spins parallel has lost its moments, and lies 43 meV per spin above this order in r²SCAN, which is far less than parallel spins do in the model. So its spins don't follow the model, and none of these values can be relied on.", "In this calculation it is a metal. The moment on Ti (1.18 μB) counts as induced, and not as a spin. Induced moments are by Hirshfeld's partitioning.", "All of one atom's couplings add up to: Co +143 meV. In such a sum each counts as positive where it favours this order. The model fades them out between 12 and 24 Å, and each sum is of the faded ones, though the chief couplings are given whole. In the model, parallel spins lie 123 meV per spin above this order, with the structure held.", "In the model this order is stable against every small turn, so no spiral, canting or other order lies lower.", "Moments this small change their size as they turn, which the model leaves out, so the temperatures may be wrong by a factor of two or more.", "The magnons are from linear spin-wave theory without anisotropy. The higher magnons would be broadened by the electrons' spin flips. The model holds these small moments at a fixed size, so its magnons may be far off.", "The response is on a k-mesh of 384 points, with a smearing of 0.1 eV.", "A metal's distant couplings converge slowly. In our test on 142 metals of up to 16 atoms, by the force theorem, a k-mesh 1.5 times as fine, with the couplings faded out by 36 Å, changed the mean-field temperature by a median 1%. It changed those stiffnesses and magnon speeds that we would give as values by a median 3%, and one in ten by over 14%, and it reversed the order's stability against small turns in 9 of the metals.", "The remaining notes are on the crystal's structure and ground state.", "Only some starts reach its moments, and DFT often gives such a metal moments that the real one lacks, so this one's may not be real."]}, "run_times": {"this_property": ["r²SCAN single point (14 atoms, 54 k-points, spin-polarised, light settings): 14 s on 4 vCPUs (Intel Xeon).", "r²SCAN single point with exchange couplings (14 atoms, 384 k-points, spin-polarised): 10 min on 16 vCPUs (Intel Xeon).", "UppASD, classical Heisenberg Monte Carlo temperature scan with the model's ground state and spin waves (2 spins and 430 couplings per cell, supercells of some thousands of spins): 4.2 min on 2 vCPUs (AMD EPYC).", "Together these used 2.9 vCPU-hours."]}}